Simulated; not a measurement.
{"formula": "NaHgAlCl6", "space_group": "C2", "property": "refractive index and optical absorption", "method": {"name": "r²SCAN+rVV10 by independent particles, moved to HSE06's gap, without excitons, local fields, phonons or spin–orbit coupling", "program": "dft", "known_error": "In our tests on 54 crystals with direct gaps over 1.2 eV, it missed the refractive index measured below the gap by 3% on average, while Abbe numbers were about a quarter too high, and absorption near the edge was often only half the measured."}, "notes": ["Local fields would lower the index and the absorption most for light polarised perpendicular to its layers. In our tests on four layered semiconductors, that index less the one within the layers was 0.2 to 0.6 too high, so a large birefringence may be half the real one, and a small one many times too small or of the wrong sign. If p, d or f levels of Hg form a band edge, spin–orbit coupling mixes them, which can brighten a weak or forbidden transition, though not one that parity forbids, and can shrink the spread between polarisations.", "The onsets rest on HSE06's gap, which is too narrow in such halides, and leave out excitons, which lower a real edge and so take back part of that error. In our tests on five, that gap lay from 1.5 eV under the measured edge of absorption to 0.3 above it.", "The remaining notes are on the crystal's structure and ground state.", "The gap of a halide in r²SCAN+rVV10 is typically 25 to 35% too narrow, by our tests."], "caution": "The crystal's structure or ground state is in some doubt; see the notes after the results.", "structure": {"cell": {"a": 6.491, "b": 13.791, "c": 5.843, "beta": 100.05}, "sites": [["Na", "2a", 0, 0, 0], ["Hg", "2b", 0, 0.34, 0.5], ["Al", "2a", 0, 0.5913, 0], ["Cl", "4c", 0.1816, 0.8351, 0.2578], ["Cl", "4c", 0.2243, 0.659, 0.824], ["Cl", "4c", 0.1937, 0.5023, 0.2597]], "relaxed_in": "r²SCAN+rVV10", "starting_structure": "a calculated one from the Alexandria database"}, "values": {"refractive_index_at_long_wavelengths": 1.66, "electronic_permittivity": 2.77, "refractive_index_at_589_nm": 1.69, "refractive_index_at_589_nm_by_polarisation": {"along b": 1.63, "at 25° from c": 1.63, "at 35° from a": 1.8}, "birefringence_at_long_wavelengths": 0.153, "birefringence_at_589_nm": 0.168, "abbe_number": 40, "onset_of_direct_absorption_at_1_per_μm_eV": 5.18, "onset_above_band_gap_eV": 0.33, "onset_of_direct_absorption_at_10_per_μm_eV": 6.13, "direct_absorption_at_589_nm_per_μm": 0, "efficiency_of_an_ideal_solar_cell_0.5_μm_thick_by_direct_absorption_percent": 0.0}, "ground_state": {"method": "r²SCAN+rVV10", "program": "dft", "energy_above_hull_meV_per_atom": 60, "magnetic_order": "none"}, "notes_on_the_results": {"notes": ["Every transition is moved up by 1.00 eV, which makes the least direct gap 5.03 eV, as in HSE06. The band gap in HSE06 is 4.85 eV, and without phonons nothing is absorbed between the two.", "The transition across r²SCAN+rVV10's least direct gap, at Γ, is weak: its Kane energy 2|p|²/m is 0.42 eV, as a mean over polarisations. The first transition at that point whose mean Kane energy is 1 eV or more lies 1.25 eV higher.", "Some polarisation reaches 1 per μm at 5.04 eV, and at 5.32 eV all of them do, a spread of 0.27 eV. The first polarisation lies at 31° from c and the last at 17° from a, 86° apart.", "Up to 12 eV, the mean ε₂, smoothed by 0.1 eV, has peaks of 2.4 at 6.9 eV and 3.4 at 10.0 eV.", "The remaining notes are on the crystal's structure and ground state.", "The crystal's relaxation moved far from the starting structure."]}, "run_times": {"this_property": ["HSE06 single point with band energies (9 atoms, 24 k-points, bands at 4 k-points): 15 s on 16 vCPUs (Intel Xeon).", "r²SCAN+rVV10 single point with independent-particle optics (9 atoms, 60 k-points, 83 bands, k·p interpolation between the k-points): 1.9 min on 4 vCPUs (Intel Xeon).", "r²SCAN+rVV10 single point with independent-particle optics (9 atoms, 60 k-points, 1 k-point for the optics, 23 empty bands): 64 s on 4 vCPUs (Intel Xeon).", "Together these used 16 vCPU-minutes."]}}